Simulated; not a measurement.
{"formula": "Zr3Mn2Ni", "space_group": "P4/mmm", "property": "relaxed structure and formation energy", "method": {"name": "r²SCAN", "program": "dft", "known_error": "On magnetic metals in our tests, it missed measured formation enthalpies by 0.08 eV per atom and volumes by 2% on average. Its competing phases and elements may have used any of our builds. Put on one zero, their energies agreed within 0.13 meV per atom in nine of ten, but about one magnetic run in fifty ended in another state."}, "notes": ["A learned potential took the relaxation's first steps, and DFT finished it. No distortion of lower symmetry was looked for, except any that an order of spins or orbitals brings, so the crystal may be unstable against one.", "The hull is built from a list of measured and predicted phases of these elements, in the same method. Most of those were relaxed by a learned potential and then loosely by DFT, which in a few left the potential's cell as it was.", "In our tests the cohesive energies of 22 transition metals missed by 0.4 eV per atom on average, and a compound carries its elements' errors in proportion.", "The states at the Fermi level are averaged over about 0.1 eV.", "A label such as Zr1 counts that element's sites, in the structure's order.", "Our list of phases has no other structure of this formula, so none was compared.", "r²SCAN can give a metal moments that are too large, or that the real one lacks, and can choose the wrong order.", "r²SCAN's large moments on Mn made several metals' volumes over 5% too large in our tests."], "caution": "Some of these results are doubtful; see the notes after them.", "structure": {"cell": {"a": 3.086, "c": 11.335}, "sites": [["Zr", "1a", 0, 0, 0], ["Zr", "2g", 0, 0, 0.3499], ["Mn", "2h", 0.5, 0.5, 0.1768], ["Ni", "1d", 0.5, 0.5, 0.5]], "relaxed_in": "r²SCAN", "before_relaxation": {"source": "a guess, made by putting other elements into a known structure and scaling its cell", "space_group": "P4/mmm", "cell": {"a": 3.221, "c": 9.405}, "sites": [["Zr", "1a", 0, 0, 0], ["Zr", "2g", 0, 0, 0.3337], ["Mn", "2h", 0.5, 0.5, 0.1746], ["Ni", "1d", 0.5, 0.5, 0.5]]}}, "values": {"formation_energy_eV_per_atom": -0.129, "energy_above_hull_meV_per_atom": 109, "cohesive_energy_eV_per_atom": 4.83, "band_gap_eV": 0.0, "states_at_fermi_level_per_eV_per_atom": 0.61, "unenhanced_sommerfeld_coefficient_mJ_per_K2_per_mol_of_atoms": 1.43, "density_g_per_cm3": 6.8, "volume_Å3_per_atom": 17.99, "magnetic_order": "antiferromagnetic", "kind_of_order_is_decided_in_this_method": false, "net_moment_μB_per_formula_unit": 0.0, "dimensions_of_bonding": 3, "is_polar": false, "nearest_neighbours_Å": {"Zr–Ni": 2.77, "Zr–Mn": 2.93}, "neighbours": {"Zr1": "8 Mn at 2.96 Å and 4 Zr at 3.09 Å [cuboctahedron]", "Zr2": "4 Ni at 2.77 Å, 4 Mn at 2.93 Å and 5 Zr (4 at 3.09 and 1 at 3.40 Å)", "Mn": "8 Zr (4 at 2.93 and 4 at 2.96 Å) and 4 Mn at 3.09 Å [cuboctahedron]", "Ni": "8 Zr at 2.77 Å and 4 Ni at 3.09 Å [distorted cuboctahedron]"}, "shortest_distances_of_other_pairs_Å": {"Mn–Ni": 3.66}, "lowest_mixture_of_other_formulas": [{"formula": "ZrMn2", "space_group": "P6_3/mmc", "share_of_atoms": 0.5, "formation_energy_eV_per_atom": -0.171, "structure_is_from": "the Materials Project"}, {"formula": "Zr2Ni", "space_group": "I4/mcm", "share_of_atoms": 0.5, "formation_energy_eV_per_atom": -0.305, "structure_is_from": "the Materials Project"}], "energy_above_that_mixture_meV_per_atom": 109}, "notes_on_the_results": {"notes": ["The crystal's relaxation moved far from the starting structure.", "The formation energy is relative to ω-Zr (lower in r²SCAN than its usual form), antiferromagnetic δ-Mn (lower in r²SCAN than its usual form) and ferromagnetic fcc Ni.", "The magnetic order is undecided, since the lowest states are too close to rank with confidence."]}, "run_times": {"relaxation_and_ground_state": ["The learned potential PET-OMat, first guess at the structure, which DFT may not use (6 atoms): 9 s on 4 vCPUs (AMD EPYC).", "r²SCAN single point, 7 runs (6 atoms, spin-polarised): from 15 s (100 k-points) to 44 s (392 k-points, light settings) on 4 vCPUs (AMD EPYC), summing to 3.9 min.", "r²SCAN relaxation, 6 runs (spin-polarised): from 9 s (6 atoms, 392 k-points, 5 steps) to 30 s (12 atoms, 168 k-points, 7 steps) on 16 vCPUs (AMD EPYC), summing to 2.0 min.", "r²SCAN single point, 21 runs (spin-polarised): from 14 s (6 atoms, 392 k-points, light settings) to 32 s (12 atoms, 196 k-points, light settings) on 4 vCPUs (AMD EPYC), summing to 7.7 min.", "r²SCAN single point, 8 runs (spin-polarised): from 11 s (12 atoms, 200 k-points, light settings) to 40 s (24 atoms, 128 k-points, light settings) on 16 vCPUs (AMD EPYC), summing to 2.4 min.", "r²SCAN single point with band energies (12 atoms, 484 k-points, bands at 120 k-points, spin-polarised): 21 s on 16 vCPUs (AMD EPYC).", "Together these used 2.1 vCPU-hours."]}}